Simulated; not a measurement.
{"formula": "BaBrF", "space_group": "P4/nmm", "property": "refractive index and optical absorption", "method": {"name": "r²SCAN+rVV10 by independent particles, moved to HSE06's gap, without excitons, local fields, phonons or spin–orbit coupling", "program": "dft", "known_error": "In our tests on 54 crystals with direct gaps over 1.2 eV, it missed the refractive index measured below the gap by 3% on average, while Abbe numbers were about a quarter too high, and absorption near the edge was often only half the measured."}, "notes": ["The onsets rest on HSE06's gap, which is too narrow in such halides, and leave out excitons, which lower a real edge and so take back part of that error. In our tests on five, that gap lay from 1.5 eV under the measured edge of absorption to 0.3 above it.", "The remaining notes are on the crystal's structure and ground state.", "The gap of a halide in r²SCAN+rVV10 is typically 25 to 35% too narrow, by our tests."], "caution": "Some of these results are doubtful; see the notes after them.", "values": {"refractive_index_at_long_wavelengths": 1.77, "electronic_permittivity": 3.14, "refractive_index_at_589_nm": 1.8, "refractive_index_at_589_nm_by_polarisation": {"across c": 1.8, "along c": 1.79}, "birefringence_at_long_wavelengths": 0.015, "birefringence_at_589_nm": 0.016, "abbe_number": 45, "onset_of_direct_absorption_at_1_per_μm_eV": 6.85, "onset_above_band_gap_eV": 0.79, "onset_of_direct_absorption_at_10_per_μm_eV": 7.23, "direct_absorption_at_589_nm_per_μm": 0, "efficiency_of_an_ideal_solar_cell_0.5_μm_thick_by_direct_absorption_percent": 0.0}, "structure": {"origin_choice": 2, "cell": {"a": 4.497, "c": 7.394}, "sites": [["Ba", "2c", 0.25, 0.25, 0.1913], ["Br", "2c", 0.25, 0.25, 0.6506], ["F", "2a", 0.75, 0.25, 0]], "relaxed_in": "r²SCAN+rVV10", "starting_structure": "a measured one from the Crystallography Open Database"}, "measured": ["The measured optical gap is 7.6 eV, at an unstated temperature, from the excitation spectrum's threshold, taken here to be of the form with space group P4/nmm (quoted by Inerbaev et al., Materials, 2024).", "The measured refractive index is 1.724, for light polarised along c, on a powder (Swanson et al., NBS Monograph 25, Section 10, 1972).", "The measured refractive index is 1.738, for light polarised in the basal plane, on a powder (Swanson et al., NBS Monograph 25, Section 10, 1972).", "A measured optical gap includes the effect of vibrations, which usually narrow it, by as much as 1 eV in the widest gaps. The exciton's binding lowers it too, and only some calculations include that. It can lie above a calculated one where the gap is indirect or forbidden, or where it is read from a Tauc plot, which depends on the kind of transition that is assumed.", "An index that is measured with visible or near-infrared light lies above its long-wavelength limit, and the more so the nearer the light is to the gap."], "ground_state": {"method": "r²SCAN+rVV10", "program": "dft", "energy_above_hull_meV_per_atom": 0, "magnetic_order": "none"}, "notes_on_the_results": {"notes": ["Every transition is moved up by 0.75 eV, which makes the least direct gap 6.06 eV, as in HSE06. That is also its band gap.", "The transition across r²SCAN+rVV10's least direct gap, at Γ, is forbidden or nearly so: its Kane energy 2|p|²/m is under 0.01 eV. The first transition at that point whose mean Kane energy is 1 eV or more lies 0.82 eV higher.", "Direct absorption that is under 1 per μm, but can still matter in a thick piece, begins at the least direct gap of 6.06 eV.", "Some polarisation reaches 1 per μm at 6.75 eV, and at 7.01 eV all of them do, a spread of 0.27 eV. By axis, it is first reached at 6.75 eV across c and 7.01 eV along c.", "Up to 13 eV, the mean ε₂, smoothed, has peaks of 8.8 at 8.1 eV and 3.2 at 11.6 eV.", "Spin–orbit coupling, which is left out, narrows the least direct gap by 0.19 eV, and may move the onsets by as much."]}, "run_times": {"this_property": ["HSE06 single point with band energies (6 atoms, 75 k-points, bands at 5 k-points): 12 s on 16 vCPUs (AMD EPYC).", "r²SCAN+rVV10 single point with independent-particle optics, 2 runs (6 atoms, 128 k-points): 11 s (1 k-point for the optics, 27 empty bands) and 2.5 min (38 empty bands) on 4 vCPUs (AMD EPYC).", "Together these used 14 vCPU-minutes."]}}